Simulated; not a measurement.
{"formula": "Pb2O(SO4)", "space_group": "C2/m", "property": "lattice thermal conductivity", "of": {"temperature_K": 600}, "method": {"name": "the phonons' Boltzmann equation with three-phonon, four-phonon and isotope scattering, and wave-like tunnelling between branches, on forces from r²SCAN", "program": "The DFT code, phono3py 4.13 and FourPhonon 1.3, with our own scripts for the force constants", "known_error": "In our tests near 300 K, some in PBEsol, crystals that were too anharmonic for this method or had imaginary modes came out at 0.3 to 4 times the measured value."}, "notes": ["An element's sites are numbered in the order in which the structure lists them.", "Wavevectors q are in the reciprocal axes of the conventional cell.", "The vibrations are calculated without spin–orbit coupling, which can shift them with such heavy atoms.", "The remaining notes are on the crystal's structure and ground state.", "The gap in r²SCAN is typically 20 to 30% too narrow, by our tests.", "With spin–orbit coupling a gap in r²SCAN is usually too narrow, so it needn't be nearer the real one than the gap without."], "caution": "Some of these results are doubtful; see the notes after them.", "structure": {"cell": {"a": 13.809, "b": 5.704, "c": 7.077, "beta": 115.48}, "sites": [["Pb", "4i", 0.0265, 0, 0.2723], ["Pb", "4i", 0.3538, 0, 0.8957], ["S", "4i", 0.3315, 0, 0.3418], ["O", "4g", 0, 0.2471, 0], ["O", "4i", 0.2146, 0, 0.2871], ["O", "4i", 0.3946, 0, 0.5722], ["O", "8j", 0.1429, 0.2882, 0.7504]], "relaxed_in": "r²SCAN", "starting_structure": "a measured one from the Crystallography Open Database"}, "values": {"conductivity_W_per_m_K": null}, "ground_state": {"method": "r²SCAN", "program": "dft", "energy_above_hull_meV_per_atom": 0, "magnetic_order": "none"}, "notes_on_the_results": {"notes": ["The conductivity isn't settled, since at 600 K the calculated widths of its phonons are on average 46.8% of their frequencies, counting none as over 100%, and we trust this perturbation theory only up to 8%. Without four-phonon scattering, whose calculated rates are unsure once they are so high, the mean width would be 12.0%. The fitted force constants give no imaginary phonon.", "The solution itself came to 0.94 W/(m K), as a mean over directions. That and the figures below may be far off, and count as no values. In our tests, crystals that were too anharmonic mostly came out at 0.4 to 0.9 times their measured conductivities, but CuI at 4 times. The force constants were fitted to the forces in 86 randomly displaced supercells, with Born charges found by perturbation theory with r²SCAN.", "By direction, the solution came to 0.80 W/(m K) along a, 1.09 along b and 0.96 along c, and its principal values are 0.77, 0.96 and 1.09. The lowest lies 3° from the normal to b and c.", "The heat capacity is 2.36 MJ/(m³ K). In displacements as large as classical thermal motion's, the cubic forces are 19% of the harmonic ones. The strongest bonds set that figure, which says little of a loosely held atom. Over all the modes, most of which carry little heat, the phonons' widths are on average 46.8% of their frequencies, and would be 12.0% without four-phonon scattering. Four-phonon collisions make 47% of the scattering of those that carry the heat.", "Half of the heat is carried by phonons below 131 cm⁻¹, and nine tenths below 454, in a spectrum that reaches 1164 and whose widest gap runs from 610 to 973. Half is carried by free paths of over 0.37 nm, in modes that hold 4.4% of the heat capacity. Half is carried by phonons that are faster than 1.6 km/s, and half by those that live longer than 0.24 ps. These medians follow whichever modes still carry the heat, so more scattering can raise them.", "By frequency, in steps of 100 cm⁻¹ from zero, the shares of the heat are 48, 8, 0, 19, 18 and 4%, with 2% above 600. By branch, counted from the lowest at each wavevector, the first 6 carry 16, 16, 7, 3, 1 and 1%, and the other 42 together 56%.", "These are the 8 modes with the largest shares of the heat on this mesh of 378 wavevectors, each with its number of equivalent wavevectors, its frequency, speed and lifetime, and their joint share: branch 2 at q = (0, 0, 1/7), ×2, 13 cm⁻¹, 2.0 km/s, 4.2 ps, 2.4%; branch 2 at q = (1/3, 0, −1/7), ×2, 20 cm⁻¹, 2.1 km/s, 1.7 ps, 1.2%; branch 3 at q = (0, 1/9, 0), ×2, 22 cm⁻¹, 3.2 km/s, 0.90 ps, 1.1%; branch 1 at q = (1/3, 1/9, −2/7), ×4, 20 cm⁻¹, 2.3 km/s, 0.90 ps, 1.0%; branch 3 at q = (1/3, 0, 0), ×2, 30 cm⁻¹, 2.6 km/s, 0.89 ps, 1.0%; branch 1 at q = (1/3, 0, −1/7), ×2, 9 cm⁻¹, 1.3 km/s, 3.6 ps, 1.0%; branch 1 at q = (1/3, 1/9, 0), ×4, 13 cm⁻¹, 1.2 km/s, 2.5 ps, 0.9%; branch 2 at q = (1/3, 1/9, 0), ×4, 19 cm⁻¹, 1.7 km/s, 1.2 ps, 0.9%. The modes nearest Γ also stand for the longer waves that the mesh misses, so their shares, and those of the lowest frequencies, depend on the mesh. The four-phonon rates are sampled at random, so the lifetime and share of a mode that is scattered mostly that way can be far off.", "It would be 19% higher without four-phonon scattering, the same with one isotope of each element, and the same by relaxation times, which treat every collision as resisting the flow. Tunnelling between modes gives 88% of it, or 0.83 W/(m K), which is left out of the shares of the heat above. In grains of 100 nm, whose walls scatter every phonon, it is 0.94 W/(m K), or 100% as much. That includes 0.83 W/(m K) of tunnelling, which was calculated again with the walls' scattering added to the modes' widths. Of the heat in those grains, tunnelling aside, half is carried below 135 cm⁻¹ and nine tenths below 454, and the lowest three branches carry 38%. With tunnelling, the conductivity within such a grain is 0.80 W/(m K) along a, 1.09 along b and 0.96 along c. Tunnelling isn't calculated again for the mean values without four-phonon scattering and with one isotope of each element, but is held at 0.83 W/(m K).", "By the fitted force constants, the lowest optical mode at Γ is 36 cm⁻¹, with 87% of its kinetic energy on Pb (56% on Pb2 and 31% on Pb1) and 11% on O; and the lowest mode of the waves that double the cell, at q = (0, 0, 1/2), is 17 cm⁻¹, moving the atoms mostly along b, with 95% of its kinetic energy on Pb (49% on Pb1 and 46% on Pb2). Under 40 cm⁻¹ the fit can be off by tens of cm⁻¹, and can hide a weak instability. A mode can be low because its atoms are heavy, so these shares needn't show which atom is held most loosely.", "At 600 K its phonons are strongly damped. Heat then also shifts their frequencies, which is left out, and can change the value by a third or more. The widths and the four-phonon share may be too high, and the conductivity too low, since the crystal has stiff bonds, with phonons up to 1164 cm⁻¹, and where such bonds swing, as in a molecular ion, this method can overstate four-phonon scattering.", "A separate calculation of its harmonic spectrum, by frozen waves, found no imaginary mode at its own wavevectors."]}, "run_times": {"this_property": ["Drawing of randomly displaced supercells: 1 s on 4 vCPUs (Intel Xeon).", "r²SCAN single point, 74 runs: from 7 s (64 atoms, 4 k-points) to 26 s (80 atoms, 9 k-points) on 16 vCPUs (AMD EPYC), summing to 15 min.", "r²SCAN single point, 16 runs: from 13 s (48 atoms, 3 k-points) to 27 s (80 atoms, 2 k-points) on 4 vCPUs (AMD EPYC), summing to 5.2 min.", "r²SCAN DFPT permittivity and Born charges with their ground state (16 atoms, 48 k-points, further k-points of its own for the field's response): 16 s on 16 vCPUs (AMD EPYC).", "phono3py and FourPhonon, phonon Boltzmann transport with three-phonon scattering and randomly sampled four-phonon processes, after a fit of force constants to given forces (16 atoms, 378 three-phonon q-points): 4.4 min on 16 vCPUs (AMD EPYC).", "Together these used 5.7 vCPU-hours."]}}